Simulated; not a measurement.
{"formula": "RuSi", "space_group": "Immm", "property": "Mössbauer parameters", "of": {"nucleus": "99Ru"}, "method": {"name": "r²SCAN", "program": "dft", "known_error": "In our tests its isomer shifts missed 11 measured ones by 0.06 mm/s on average, of a range of 1.9."}, "notes": ["The parameters are for atoms at rest. Velocities are for the γ ray of 89.4 keV. The coupling is eQVzz, for the excited level's tabulated quadrupole moment Q of +231 mb (Stone, IAEA, INDC(NDS)-0833, 2021).", "The isomer shift is against Ru metal, from the density at the nucleus by a straight line that is fitted to the measured shifts of 11 sites. Four of those are complex ions, which we calculated in salts of our own choice. We haven't compared this nucleus's calculated couplings with measured ones."], "structure": {"cell": {"a": 2.939, "b": 4.988, "c": 7.247}, "sites": [["Ru", "4i", 0, 0, 0.2909], ["Si", "4g", 0, 0.2436, 0]], "relaxed_in": "r²SCAN", "starting_structure": "a calculated one from the Alexandria database"}, "values": {"sites": {"Ru": {"isomer_shift_mm_per_s": -0.47, "quadrupole_coupling_mm_per_s": -0.76, "Vzz_1e21_V_per_m2": -9.75, "asymmetry": 0.52, "Vzz_axis": "along c"}}}, "ground_state": {"method": "r²SCAN", "program": "dft", "energy_above_hull_meV_per_atom": 45, "magnetic_order": "none"}, "notes_on_the_results": {"notes": ["By Löwdin's projections, Ru's d orbitals hold 7.52 electrons, and dxy + dx²−y² − (dxz + dyz)/2 − dz² is −0.16, with z along the axis of Vzz. These counts move charge from anions to cations, so they compare only between sites with like neighbours, and to about 0.03 electron. A positive imbalance makes Vzz more positive, but uneven p orbitals, which aren't counted, often outweigh it.", "The remaining notes are on the crystal's structure and ground state.", "The crystal lies 45 meV per atom above another structure of this formula, one from the Materials Project in space group P2_13."]}, "run_times": {"this_property": ["r²SCAN single point with electric field gradients, 2 runs (4 atoms): 7 s (7,776 k-points) and 17 s (19,200 k-points) on 16 vCPUs (AMD EPYC).", "r²SCAN single point (4 atoms, 4,320 k-points): 20 s on 4 vCPUs (AMD EPYC).", "Together these used 7.7 vCPU-minutes."]}}